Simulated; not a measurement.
{"formula": "Ba2CaCo2O6", "space_group": "R-3m", "property": "band gap and magnetic moments under pressure", "method": {"name": "r²SCAN+U (U = 2.3 eV on Co), from cells of slightly less and more volume with the shape and atoms relaxed, at 0 K", "program": "dft", "known_error": "In our tests of r²SCAN on nine mostly stiff crystals without moments, the gap's dE/d ln V was on average 1.0 eV from the measured one and its dE/dP 7 meV per GPa, though a soft crystal's error per GPa can be many times that, and those tests say nothing of a magnet's slopes."}, "notes": ["The remaining notes are on the crystal's structure and ground state.", "In our tests on oxides, the gap in r²SCAN with a U missed measured ones by 0.5 eV on average, and was about as often too wide as too narrow.", "r²SCAN+U can choose the wrong magnetic order, or give one to a crystal that really has none."], "caution": "Some of these results are doubtful; see the notes after them.", "structure": {"cell": {"a": 5.995, "c": 17.656}, "sites": [["Ba", "6c", 0, 0, 0.2106], ["Ca", "3a", 0, 0, 0], ["Co", "6c", 0, 0, 0.4187], ["O", "18h", 0.1639, 0.8361, 0.089]], "relaxed_in": "r²SCAN+U (U = 2.3 eV on Co)", "starting_structure": "a calculated one from the Alexandria database"}, "values": {"gap_slope_with_pressure_meV_per_GPa": -15.5, "gap_slope_with_log_volume_eV": 1.06, "least_direct_gap_slope_with_log_volume_eV": 1.16, "log_moment_slope_with_log_volume": 0.04, "hydrostatic_bulk_modulus_GPa": 68.4}, "ground_state": {"method": "r²SCAN+U", "program": "dft", "energy_above_hull_meV_per_atom": 82, "band_gap_eV": 2.26, "magnetic_order": "antiferromagnetic"}, "notes_on_the_results": {"notes": ["With 2% less and more volume (steps of 0.02 in ln V), and the shape and atoms relaxed, in the same magnetic order, the pressure changes by +1.43 and −1.30 GPa, which is a bulk modulus of 68.4 GPa. Each 1% of volume changes a by 0.22% and c by 0.57%.", "The r²SCAN+U gap changes by −22 meV when squeezed and by +20 meV when stretched, so dE/d ln V is 1.06 eV and dE/dP is −15.5 meV per GPa.", "The least direct gap changes by −24 meV when squeezed and by +23 meV when stretched, so its dE/d ln V is 1.16 eV and its dE/dP is −17.0 meV per GPa.", "The integral of the spin density's size, which is 0.75 μB per atom, changes by −0.08% when squeezed and by +0.07% when stretched, so d ln m/d ln V is 0.04.", "A small strain leads to a lower energy, so the structure may be unstable, and these results are for it with its symmetry kept."]}, "run_times": {"this_property": ["r²SCAN+U relaxation in a fixed cell, 7 runs (22 atoms, 96 k-points, spin-polarised): from 39 s (2 steps) to 95 s (6 steps) on 16 vCPUs, summing to 6.8 min.", "r²SCAN+U single point with band energies, 3 runs (22 atoms, 96 k-points, spin-polarised): from 17 s to 49 s (both of those: bands at 50 k-points) on 16 vCPUs, summing to 1.9 min.", "Together these used 2.3 vCPU-hours."]}}